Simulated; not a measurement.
{"formula": "Sr2(CN2)Cl2", "space_group": "C2/m", "property": "point defect", "of": {"defect": "Co on Sr's site"}, "method": {"name": "HSE06 supercell at one k-point, with the atoms held where r²SCAN left them after a search in PBEsol, and corrected for its size", "program": "VASP 6.6.1, with our DFT code for the band gap and the permittivities, and pydefect 0.10.1 for the correction", "known_error": "Twelve levels of V to Ni in five semiconductors, none an oxide or halide, lay 0.2 eV too near the valence band on average and up to 0.75."}, "notes": ["Charges from +3 to −3 were calculated, in a supercell of 56 atoms whose images lie 11.2 Å apart. There, at one mean-value k-point, away from Γ, VASP relaxed 41 defect structures with PBEsol, and then, with r²SCAN, the best at each charge that the defect held. A relaxation stops, often at its first step in the second functional, once it is predicted to gain under 4 meV more in the first or 8 meV in the second, and that gain is counted. One that runs out of steps may have up to 50 meV left. The size correction (after Kumagai and Oba) uses a static permittivity of 6.3 to 7.9 by axis.", "Only the nearest neighbours are listed, so longer bonds may be left out.", "The remaining notes are on the crystal's structure and ground state.", "The gap in r²SCAN is typically 20 to 30% too narrow, by our tests."], "caution": "Some of these results are doubtful; see the notes after them.", "structure": {"cell": {"a": 9.655, "b": 4.267, "c": 7.275, "beta": 97.98}, "sites": [["Sr", "4i", 0.3179, 0, 0.2284], ["C", "2a", 0, 0, 0], ["N", "4i", 0.1151, 0, 0.946], ["Cl", "4i", 0.37, 0, 0.6488]], "relaxed_in": "r²SCAN", "starting_structure": "a measured one from the Crystallography Open Database"}, "values": {"host_band_gap_eV": 5.46, "stable_charges": [1, 0, -1], "further_charges_may_be_stable": true, "transition_levels": [{"charges": "+1/0", "above_valence_band_eV": 0.15, "below_conduction_band_eV": 5.32}, {"charges": "0/-1", "above_valence_band_eV": 3.51, "below_conduction_band_eV": 1.95}]}, "ground_state": {"method": "r²SCAN", "program": "our DFT code", "energy_above_hull_meV_per_atom": 0, "magnetic_order": "none"}, "notes_on_the_results": {"notes": ["VASP then ran HSE06 on six of the defect's structures and on the perfect cell, with the atoms held. Those are the states that were stable in r²SCAN or might become so, with any other spin that lay lowest in PBEsol but that neither of the two could hold, and the hybrid hasn't tested any other charge. The valence-band top is the perfect cell's highest level, moved by r²SCAN's step from its k-point to the true top, and the gap of 5.5 eV is HSE06's by our DFT code.", "As the Fermi level rises through the gap, the defect's charge goes from +1 to 0, then −1. (+1/0) lies 0.15 eV above the valence-band top and 5.32 eV below the conduction-band bottom. (0/−1) lies 3.51 eV above the valence-band top and 1.95 eV below the conduction-band bottom.", "Counting from the valence-band top, the study from r²SCAN's energies, in the same gap, has (+1/0) at 0.74 eV; (0/−1) at 3.23 eV; (−1/−2) at 5.07 eV.", "At a charge of +1, with four unpaired electrons and 78% of the atoms' spin on one Co, it has 3 N at 1.89 to 1.95 Å and 2 Cl at 3.11 to 3.18 Å, where Sr had 3 N at 2.62 Å and 4 Cl at 3.02 Å (of which 2 Cl are now 3.43 to 4.03 Å away), and lies 0.8 Å off the site. At a charge of 0, with three unpaired electrons and 95% of the atoms' spin on one Co, it has 3 N at 2.00 Å, where Sr had 3 N at 2.62 Å and 4 Cl at 3.02 Å (of which 4 Cl are now 3.32 to 4.04 Å away), and lies 0.9 Å off the site. At a charge of −1, with two unpaired electrons and 98% of the atoms' spin on one Co, it has 3 N at 2.02 to 2.06 Å, where Sr had 3 N at 2.62 Å and 4 Cl at 3.02 Å (of which 4 Cl are now 3.46 to 4.35 Å away), and lies 1.1 Å off the site.", "At a charge of +3 the run of a structure that isn't among the stable ones in r²SCAN didn't finish soundly, and is left out.", "At a charge of −3 at least one starting structure didn't settle, or rearranged the whole cell, and is left out. Where Co has a partly filled d or f shell, its levels are less sure, since its structures and spins come from semilocal functionals, and a hybrid too can misplace such a shell. At a charge of +3 a state with two unpaired electrons lay lowest in PBEsol, but had some of its charge in a band. So the one that was kept, with no unpaired electrons, may be an excited state, and that charge more stable than it seems.", "In the study in r²SCAN, the last hole at a charge of +1 is bound hardly more deeply, if at all, than one that traps itself in the perfect crystal, which gains 0.67 eV with its self-interaction avoided. So it may belong or pass to the host, and that charge may not be stable. HSE06 often makes so wide a gap too narrow, by a few tenths of an eV or, in the widest, by over 2 eV, so levels may lie further from one edge or both than is given, and one just inside the true gap may be missed."]}, "run_times": {"this_property": ["Our DFT code, r²SCAN single point (7 atoms, 72 k-points): 5 s on 4 vCPUs (AMD EPYC).", "Our DFT code, HSE06 single point with band energies (7 atoms, 36 k-points, bands at 3 k-points): 30 s on 16 vCPUs (Intel Xeon).", "Our DFT code, r²SCAN single point with band energies (7 atoms, 162 k-points, bands at 4 k-points): 5 s on 4 vCPUs (AMD EPYC).", "Our DFT code, r²SCAN DFPT Γ-point phonons, permittivity and Born charges with their ground state (7 atoms, 72 k-points, further k-points of its own for the field's response): 8 s on 16 vCPUs (AMD EPYC).", "pydefect, finite-size charge corrections, 49 runs: 2 to 4 s each on 4 vCPUs, summing to 1.9 min.", "Its runs, timed or not, include those on the perfect crystal, and the semilocal search for the defect's structures."]}}